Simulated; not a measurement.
{"formula": "AgPd6Se8", "space_group": "R-3", "property": "Bader charges", "method": {"name": "r²SCAN, with Bader's analysis of the density", "program": "our DFT code", "known_error": "In our tests on over 100 crystals, our DFT code's and VASP's mean charges of an element differed by 0.01 e in the median, and by about 0.3 e at most, in perchlorates, where our DFT code's match a calculation with all the electrons."}, "notes": ["Sites are numbered by element in the order of the structure's list, and are given only where an element's atoms differ by 0.05 e or more.", "A Bader charge is not an oxidation state: in a salt it's usually smaller, and in an alloy it also counts how the atoms share the space.", "Our own script averages the atoms' charges, and gives any maximum of the density on a bond between two like atoms of a non-metal or metalloid to those atoms.", "Electrons between the atoms, as in an electride, count as an atom's unless the density has a maximum there."], "structure": {"cell": {"a": 9.806, "c": 11.305}, "sites": [["Ag", "3a", 0, 0, 0], ["Pd", "18f", 0.0294, 0.196, 0.3853], ["Se", "6c", 0, 0, 0.2318], ["Se", "18f", 0.0137, 0.4049, 0.2528]], "relaxed_in": "r²SCAN", "starting_structure": "a calculated one from the Alexandria database"}, "values": {"mean_charges_e": {"Ag": 0.41, "Pd": 0.22, "Se": -0.22}, "charges_of_unlike_sites_e": {"Se1": -0.26, "Se2": -0.2}, "mean_basin_volumes_Å3": {"Ag": 21.6, "Pd": 16.3, "Se": 24.3}}, "ground_state": {"method": "r²SCAN", "program": "our DFT code", "energy_above_hull_meV_per_atom": 106, "magnetic_order": "none"}, "run_times": {"this_property": ["Our DFT code, r²SCAN single point with Bader charges (15 atoms, 275 k-points): 26 s on 16 vCPUs (Intel Xeon)."]}}